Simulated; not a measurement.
{"formula": "Ca3Zn2Al4", "space_group": "C2/m", "property": "Bader charges", "method": {"name": "r²SCAN, with Bader's analysis of the density", "program": "our DFT code", "known_error": "In our tests on over 100 crystals, our DFT code's and VASP's mean charges of an element differed by 0.01 e in the median, and by about 0.3 e at most, in perchlorates, where our DFT code's match a calculation with all the electrons."}, "notes": ["Sites are numbered by element in the order of the structure's list, and are given only where an element's atoms differ by 0.05 e or more.", "A Bader charge is not an oxidation state: in a salt it's usually smaller, and in an alloy it also counts how the atoms share the space.", "Our own script averages the atoms' charges, and gives any maximum of the density on a bond between two like atoms of a non-metal or metalloid to those atoms.", "Electrons between the atoms, as in an electride, count as an atom's unless the density has a maximum there."], "structure": {"cell": {"a": 10.735, "b": 4.563, "c": 8.768, "beta": 112.55}, "sites": [["Ca", "2a", 0, 0, 0], ["Ca", "4i", 0.3217, 0, 0.3497], ["Zn", "4i", 0.407, 0, 0.7361], ["Al", "4i", 0.0211, 0, 0.3581], ["Al", "4i", 0.2583, 0, 0.9196]], "relaxed_in": "r²SCAN", "starting_structure": "a calculated one from the Alexandria database"}, "values": {"mean_charges_e": {"Ca": 1.32, "Zn": -1.16, "Al": -0.41}, "charges_of_unlike_sites_e": {"Al1": -0.37, "Al2": -0.45}, "mean_basin_volumes_Å3": {"Ca": 14.4, "Zn": 27.7, "Al": 24.9}}, "ground_state": {"method": "r²SCAN", "program": "our DFT code", "energy_above_hull_meV_per_atom": 28, "magnetic_order": "none"}, "run_times": {"this_property": ["Our DFT code, r²SCAN single point with Bader charges (9 atoms, 480 k-points): 10 s on 16 vCPUs (AMD EPYC)."]}}